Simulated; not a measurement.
{"formula": "Cs4Ru2OCl10", "space_group": "Pbca", "property": "orbital make-up of the electronic states", "method": {"name": "r²SCAN+rVV10, with Löwdin's projections of the states", "program": "our DFT code", "known_error": "In our tests on 61 crystals, our DFT code and VASP agreed within 0.05 eV on a centre and 1 point on a share nine times in ten, but another choice of orbitals often changes a share by 10 to 60% of itself, and typically moves a centre by 0.1 eV, or by 0.3 for an early metal's d and 0.7 for a metal's p."}, "notes": ["Our DFT code projects the states on free atoms' orbitals, made orthogonal by Löwdin's method, and our own script averages over energy, so counts and shares are approximate.", "A shell's centre is the mean energy of the middle 80% of its filled states, over all its element's atoms, and its marks are the means around their 10% and 90% points. Its count includes its share of the bonds, so a formally empty shell has one too.", "What a shell has below the lowest energy that is counted, as in the 2s bands of N, O and F, is left out, so its count can be short.", "Energies are from the valence-band top, and states are counted down to −12 eV, or −17 for Cs 5p. A shell may have gaps between its marks, so its centre is a mean and needn't be a level. Weight in a distant band can pull a mark far out, and the centre too.", "The shares of the highest filled and the lowest empty state are means over any states that are degenerate with them. Those within 0.3 eV can differ, since a flatter band nearby can outweigh that state.", "The rest of the states lies in shells that aren't named, such as most elements' outer s, or in no orbital, as between the atoms. Most metals' empty p shells aren't projected on, so their neighbours' counts and shares take in part of that weight.", "The empty d shell of Cs isn't projected on, so the other atoms' shares take in part of that weight.", "These states are calculated without spin–orbit coupling, which would split Cs 5p."], "caution": "The crystal's structure or ground state is in some doubt; see the notes after the results.", "values": {"filled_shells": {"Cs 5p": {"electrons_per_atom": 6.0, "centre_eV": -6.84, "lower_mark_eV": -7.0, "upper_mark_eV": -6.2}, "Ru 4d": {"electrons_per_atom": 6.3, "centre_eV": -2.66, "lower_mark_eV": -6.1, "upper_mark_eV": -0.1}, "O 2p": {"electrons_per_atom": 4.5, "centre_eV": -6.09, "lower_mark_eV": -8.0, "upper_mark_eV": -2.7}, "Cl 3p": {"electrons_per_atom": 5.5, "centre_eV": -2.22, "lower_mark_eV": -4.0, "upper_mark_eV": -0.9}}, "shares_within_0.3_eV_of_the_valence_band_top_percent": {"Ru 4d": 59, "Cl 3p": 38, "the rest": 3}, "shares_within_0.3_eV_of_the_conduction_band_bottom_percent": {"Ru 4d": 61, "O 2p": 24, "Cl 3p": 13, "the rest": 2}, "shares_of_the_highest_filled_state_percent": {"Ru 4d": 56, "Cl 3p": 41, "the rest": 2}, "shares_of_the_lowest_empty_state_percent": {"Ru 4d": 61, "O 2p": 24, "Cl 3p": 12, "the rest": 3}}, "structure": {"cell": {"a": 11.454, "b": 13.817, "c": 12.507}, "sites": [["Cs", "8c", 0.0197, 0.1455, 0.2766], ["Cs", "8c", 0.2122, 0.6378, 0.8966], ["Ru", "8c", 0.0909, 0.5916, 0.5557], ["O", "4a", 0, 0, 0], ["Cl", "8c", 0.0179, 0.0965, 0.7817], ["Cl", "8c", 0.0281, 0.2187, 0.0128], ["Cl", "8c", 0.2086, 0.7146, 0.6297], ["Cl", "8c", 0.2101, 0.6033, 0.4006], ["Cl", "8c", 0.2251, 0.0185, 0.1338]], "relaxed_in": "r²SCAN+rVV10", "starting_structure": "a measured one from the Crystallography Open Database"}, "ground_state": {"method": "r²SCAN+rVV10", "program": "our DFT code", "energy_above_hull_meV_per_atom": 28, "magnetic_order": "none"}, "notes_on_the_results": {"notes": ["The highest energy at which Cs 5p holds most of the states is −6.61 eV, and the next band begins 0.65 eV above that.", "The remaining notes are on the crystal's structure and ground state.", "At its size, the gap in r²SCAN+rVV10 is typically 20 to 40% too narrow, by our tests, and can be under half the real one."]}, "run_times": {"this_property": ["Our DFT code, r²SCAN+rVV10 single point with density of states (68 atoms, 3×3×3 k-mesh, 100-point k-mesh for the density of states): 13 min on 16 vCPUs (Intel Xeon)."]}}